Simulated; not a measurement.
{"formula": "La3Ni2Rh6Pt", "space_group": "R-3m", "property": "relaxed structure and formation energy", "method": {"name": "r²SCAN", "program": "dft", "known_error": "On alloys and other crystals with few anions or none in our tests, it missed measured formation enthalpies by 0.05 eV per atom and volumes by 1.5% on average. Its competing phases and elements may have used any of our builds. Put on one zero, their energies agreed within 0.13 meV per atom in nine of ten, but about one magnetic run in fifty ended in another state."}, "notes": ["A learned potential took the relaxation's first steps, and DFT finished it. No distortion of lower symmetry was looked for, except any that an order of spins or orbitals brings, so the crystal may be unstable against one.", "The values with spin–orbit coupling rest on a further run, with no atom moved. All the others leave it out.", "The hull is built from a list of measured and predicted phases of these elements, in the same method. Most of those were relaxed by a learned potential and then loosely by DFT, which in a few left the potential's cell as it was.", "In our tests the cohesive energies of 22 transition metals missed by 0.4 eV per atom on average, and a compound carries its elements' errors in proportion.", "The states at the Fermi level are averaged over about 0.1 eV.", "A label such as La1 counts that element's sites, in the structure's order.", "The formation energy is relative to double hcp La, ferromagnetic fcc Ni, fcc Rh and fcc Pt.", "Our list of phases has no other structure of this formula, so none was compared."], "structure": {"cell": {"a": 5.333, "c": 25.625}, "sites": [["La", "3a", 0, 0, 0], ["La", "6c", 0, 0, 0.1375], ["Ni", "6c", 0, 0, 0.3331], ["Rh", "18h", 0.1658, 0.8342, 0.2556], ["Pt", "3b", 0, 0, 0.5]], "relaxed_in": "r²SCAN", "before_relaxation": {"source": "a calculated one from the Open Quantum Materials Database", "space_group": "R-3m", "cell": {"a": 5.367, "c": 25.804}, "sites": [["La", "3a", 0, 0, 0], ["La", "6c", 0, 0, 0.138], ["Ni", "6c", 0, 0, 0.3331], ["Rh", "18h", 0.1656, 0.8344, 0.255], ["Pt", "3b", 0, 0, 0.5]]}}, "values": {"formation_energy_eV_per_atom": -0.622, "energy_above_hull_meV_per_atom": 0, "cohesive_energy_eV_per_atom": 5.57, "band_gap_eV": 0.0, "states_at_fermi_level_per_eV_per_atom": 0.59, "unenhanced_sommerfeld_coefficient_mJ_per_K2_per_mol_of_atoms": 1.4, "density_g_per_cm3": 10.63, "volume_Å3_per_atom": 17.54, "magnetic_order": "none", "formation_energy_with_spin_orbit_eV_per_atom": -0.618, "band_gap_with_spin_orbit_eV": 0.0, "states_at_fermi_level_with_spin_orbit_per_eV_per_atom": 0.62, "dimensions_of_bonding": 3, "is_polar": false, "nearest_neighbours_Å": {"Ni–Rh": 2.51, "Rh–Pt": 2.75, "La–Ni": 3.08, "La–Rh": 3.08}, "neighbours": {"La1": "6 Ni at 3.08 Å, 12 Rh at 3.33 Å and 2 La at 3.52 Å", "La2": "9 Rh (6 at 3.08 and 3 at 3.39 Å), 3 Pt at 3.17 Å and 4 La (3 at 3.42 and 1 at 3.52 Å)", "Ni": "6 Rh (3 at 2.51 and 3 at 2.53 Å), 3 La at 3.08 Å and 3 Ni at 3.08 Å", "Rh": "2 Ni at 2.51 and 2.53 Å, 4 Rh (2 at 2.65 and 2 at 2.68 Å), 1 Pt at 2.75 Å and 5 La (2 at 3.08, 2 at 3.33 and 1 at 3.39 Å) [icosahedron]", "Pt": "6 Rh at 2.75 Å and 6 La at 3.17 Å [icosahedron]"}, "lowest_mixture_of_other_formulas": [{"formula": "La2Rh3Pt", "space_group": "R-3m", "share_of_atoms": 0.333, "formation_energy_eV_per_atom": -0.866, "structure_is_from": "Alexandria"}, {"formula": "La3Rh8Pt", "space_group": "R-3m", "share_of_atoms": 0.333, "formation_energy_eV_per_atom": -0.628, "structure_is_from": "OQMD"}, {"formula": "LaRh2", "space_group": "Fd-3m", "share_of_atoms": 0.167, "formation_energy_eV_per_atom": -0.731, "structure_is_from": "the Materials Project"}, {"formula": "Ni", "share_of_atoms": 0.167}], "energy_above_that_mixture_meV_per_atom": -2}, "notes_on_the_results": {"notes": ["The relaxed crystal is itself among the listed phases, one from OQMD.", "No lower state came from starting with parallel or opposed spins."]}, "run_times": {"relaxation_and_ground_state": ["The learned potential PET-OMat, first guess at the structure, which DFT may not use (12 atoms): 9 s on 4 vCPUs (Intel Xeon).", "r²SCAN single point, 8 runs (12 atoms): from 12 s (196 k-points, light settings) to 44 s (196 k-points, spin-polarised, light settings) on 4 vCPUs (AMD EPYC), summing to 3.3 min.", "r²SCAN single point, 3 runs (24 atoms, spin-polarised, light settings): from 22 s (98 k-points) to 38 s (100 k-points) on 16 vCPUs (AMD EPYC), summing to 95 s.", "r²SCAN relaxation (12 atoms, 196 k-points, 4 steps): 10 s on 16 vCPUs (AMD EPYC).", "r²SCAN single point with band energies (12 atoms, 256 k-points, bands at 150 k-points): 14 s on 16 vCPUs (AMD EPYC).", "r²SCAN single point with density of states (12 atoms, 108 k-points, 864-point k-mesh for the density of states): 17 s on 16 vCPUs (AMD EPYC).", "r²SCAN+SOC single point with density of states (12 atoms, 108 k-points, 864-point k-mesh for the density of states): 30 s on 16 vCPUs (AMD EPYC).", "Together these used 58 vCPU-minutes."]}}